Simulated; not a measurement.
{"series": "Ions by the loss of O from BOClₙ, in the gas", "what_changes": "the number of Cl ligands, n", "about": "These values are gathered from the members' own records, and the series may have further members that aren't given here. A pair of members is compared in the methods that have both. The methods disagree on it if two put it in opposite orders, each by more than any stated margin, and it's otherwise too close to tell if one is within that margin. Signs are counted likewise. A percentage is null where the mean size is within the margin. Agreement between methods doesn't show that they're right.", "quantities": [{"quantity": "the threshold at 0 K of dissociative attachment, with the electron on what is lost, in eV", "methods_and_checks": ["A threshold is the least energy that an electron has to bring for the parts at rest, with no barrier or resonance calculated, and a negative one means that the step gives out energy. Single points in PySCF, in a triple-zeta basis with diffuse functions (quadruple zeta for CCSD(T)), on ωB97X-D3(BJ) structures, with a shared spin–orbit shift and, unless the value is vertical, zero-point energy. A member may never have been made. Each ion has the lowest form that any start reached. Other isomers weren't searched for, and may lie lower. Thresholds of attachment aren't checked against measurements."], "members": [{"member": "e⁻ + BO → B + O⁻", "ωB97M-V": 6.79, "PBE0-D3(BJ)": 6.96, "r²SCAN-D4": 7.09, "B2GP-PLYP-D3(BJ)": 6.94, "CCSD(T)": 6.8}, {"member": "e⁻ + BOCl → BCl + O⁻", "ωB97M-V": 6.72, "PBE0-D3(BJ)": 6.88, "r²SCAN-D4": 6.9, "B2GP-PLYP-D3(BJ)": 6.9, "CCSD(T)": 6.67}, {"member": "e⁻ + BOCl2 → BCl2 + O⁻", "ωB97M-V": 4.44, "PBE0-D3(BJ)": 4.4, "r²SCAN-D4": 4.38, "B2GP-PLYP-D3(BJ)": 4.32, "CCSD(T)": 4.34}], "agreement": {"margin": 0.05, "all methods": {"on_each_member's_sign": {"agree": 3, "disagree": 0}, "on_each_pair's_order": {"agree": 2, "disagree": 0, "too_close_to_tell": 1}}, "PBE0-D3(BJ) against ωB97M-V": {"on_each_member's_sign": {"agree": 3, "disagree": 0}, "on_each_pair's_order": {"agree": 3, "disagree": 0}, "mean_difference": 0.0967, "mean_absolute_difference_as_percent_of_the_mean_size": 2.1, "mean_absolute_difference_in_changes_between_members_as_percent_of_their_mean_size": 8.9}, "r²SCAN-D4 against ωB97M-V": {"on_each_member's_sign": {"agree": 3, "disagree": 0}, "on_each_pair's_order": {"agree": 3, "disagree": 0}, "mean_difference": 0.14, "mean_absolute_difference_as_percent_of_the_mean_size": 3.0, "mean_absolute_difference_in_changes_between_members_as_percent_of_their_mean_size": 15.3}, "B2GP-PLYP-D3(BJ) against ωB97M-V": {"on_each_member's_sign": {"agree": 3, "disagree": 0}, "on_each_pair's_order": {"agree": 2, "disagree": 0, "too_close_to_tell": 1}, "mean_difference": 0.07, "mean_absolute_difference_as_percent_of_the_mean_size": 2.5, "mean_absolute_difference_in_changes_between_members_as_percent_of_their_mean_size": 12.8}, "CCSD(T) against ωB97M-V": {"on_each_member's_sign": {"agree": 3, "disagree": 0}, "on_each_pair's_order": {"agree": 3, "disagree": 0}, "mean_difference": -0.0467, "mean_absolute_difference_as_percent_of_the_mean_size": 0.9, "mean_absolute_difference_in_changes_between_members_as_percent_of_their_mean_size": 4.7}}}, {"quantity": "the threshold at 0 K of dissociative ionisation, in eV", "methods_and_checks": ["A threshold is the least energy that an electron has to bring for the parts at rest, with no barrier or resonance calculated, and a negative one means that the step gives out energy. Single points in PySCF, in a triple-zeta basis with diffuse functions (quadruple zeta for CCSD(T)), on ωB97X-D3(BJ) structures, with a shared spin–orbit shift and, unless the value is vertical, zero-point energy. A member may never have been made. Each ion has the lowest form that any start reached. Other isomers weren't searched for, and may lie lower. The check that follows covers only the members that are marked as within it. On 16 measured thresholds of dissociative ionisation (of halomethanes, three hydrides and three carbonyls), ωB97M-V is off by a mean of 0.25 eV (2.1%), which passes the limit of 3% that was set beforehand, as do its trends."], "members": [{"member": "e⁻ + BO → B⁺ + O + 2 e⁻", "ωB97M-V": 16.51, "PBE0-D3(BJ)": 16.97, "r²SCAN-D4": 17.34, "B2GP-PLYP-D3(BJ)": 16.77, "CCSD(T)": 16.43}, {"member": "e⁻ + BOCl → BCl⁺ + O + 2 e⁻", "ωB97M-V": 18.12, "PBE0-D3(BJ)": 17.95, "r²SCAN-D4": 17.94, "B2GP-PLYP-D3(BJ)": 18.02, "CCSD(T)": 18.06}, {"member": "e⁻ + BOCl2 → BCl2⁺ + O + 2 e⁻", "ωB97M-V": 13.12, "PBE0-D3(BJ)": 13.21, "r²SCAN-D4": 13.35, "B2GP-PLYP-D3(BJ)": 13.0, "CCSD(T)": 13.08}], "agreement": {"margin": 0.05, "all methods": {"on_each_member's_sign": {"agree": 3, "disagree": 0}, "on_each_pair's_order": {"agree": 3, "disagree": 0}}, "PBE0-D3(BJ) against ωB97M-V": {"on_each_member's_sign": {"agree": 3, "disagree": 0}, "on_each_pair's_order": {"agree": 3, "disagree": 0}, "mean_difference": 0.127, "mean_absolute_difference_as_percent_of_the_mean_size": 1.5, "mean_absolute_difference_in_changes_between_members_as_percent_of_their_mean_size": 12.6}, "r²SCAN-D4 against ωB97M-V": {"on_each_member's_sign": {"agree": 3, "disagree": 0}, "on_each_pair's_order": {"agree": 3, "disagree": 0}, "mean_difference": 0.293, "mean_absolute_difference_as_percent_of_the_mean_size": 2.6, "mean_absolute_difference_in_changes_between_members_as_percent_of_their_mean_size": 20.2}, "B2GP-PLYP-D3(BJ) against ωB97M-V": {"on_each_member's_sign": {"agree": 3, "disagree": 0}, "on_each_pair's_order": {"agree": 3, "disagree": 0}, "mean_difference": 0.0133, "mean_absolute_difference_as_percent_of_the_mean_size": 1.0, "mean_absolute_difference_in_changes_between_members_as_percent_of_their_mean_size": 7.6}, "CCSD(T) against ωB97M-V": {"on_each_member's_sign": {"agree": 3, "disagree": 0}, "on_each_pair's_order": {"agree": 3, "disagree": 0}, "mean_difference": -0.06, "mean_absolute_difference_as_percent_of_the_mean_size": 0.4, "mean_absolute_difference_in_changes_between_members_as_percent_of_their_mean_size": 0.8}}}, {"quantity": "the threshold at 0 K of dissociative attachment, with the electron on what remains, in eV", "methods_and_checks": ["A threshold is the least energy that an electron has to bring for the parts at rest, with no barrier or resonance calculated, and a negative one means that the step gives out energy. Single points in PySCF, in a triple-zeta basis with diffuse functions (quadruple zeta for CCSD(T)), on ωB97X-D3(BJ) structures, with a shared spin–orbit shift and, unless the value is vertical, zero-point energy. A member may never have been made. Each ion has the lowest form that any start reached. Other isomers weren't searched for, and may lie lower. Thresholds of attachment aren't checked against measurements."], "members": [{"member": "e⁻ + BO → B⁻ + O", "ωB97M-V": 7.94, "PBE0-D3(BJ)": 7.86, "r²SCAN-D4": 8.0, "B2GP-PLYP-D3(BJ)": 8.09, "CCSD(T)": 7.94}, {"member": "e⁻ + BOCl → BCl⁻ + O", "ωB97M-V": 8.31, "PBE0-D3(BJ)": 8.12, "r²SCAN-D4": 8.2, "B2GP-PLYP-D3(BJ)": 8.34, "CCSD(T)": 8.19}, {"member": "e⁻ + BOCl2 → BCl2⁻ + O", "ωB97M-V": 4.49, "PBE0-D3(BJ)": 4.61, "r²SCAN-D4": 4.78, "B2GP-PLYP-D3(BJ)": 4.47, "CCSD(T)": 4.3}], "agreement": {"margin": 0.05, "all methods": {"on_each_member's_sign": {"agree": 3, "disagree": 0}, "on_each_pair's_order": {"agree": 3, "disagree": 0}}, "PBE0-D3(BJ) against ωB97M-V": {"on_each_member's_sign": {"agree": 3, "disagree": 0}, "on_each_pair's_order": {"agree": 3, "disagree": 0}, "mean_difference": -0.05, "mean_absolute_difference_as_percent_of_the_mean_size": 1.9, "mean_absolute_difference_in_changes_between_members_as_percent_of_their_mean_size": 8.1}, "r²SCAN-D4 against ωB97M-V": {"on_each_member's_sign": {"agree": 3, "disagree": 0}, "on_each_pair's_order": {"agree": 3, "disagree": 0}, "mean_difference": 0.08, "mean_absolute_difference_as_percent_of_the_mean_size": 2.2, "mean_absolute_difference_in_changes_between_members_as_percent_of_their_mean_size": 10.5}, "B2GP-PLYP-D3(BJ) against ωB97M-V": {"on_each_member's_sign": {"agree": 3, "disagree": 0}, "on_each_pair's_order": {"agree": 3, "disagree": 0}, "mean_difference": 0.0533, "mean_absolute_difference_as_percent_of_the_mean_size": 1.0, "mean_absolute_difference_in_changes_between_members_as_percent_of_their_mean_size": 4.5}, "CCSD(T) against ωB97M-V": {"on_each_member's_sign": {"agree": 3, "disagree": 0}, "on_each_pair's_order": {"agree": 3, "disagree": 0}, "mean_difference": -0.103, "mean_absolute_difference_as_percent_of_the_mean_size": 1.5, "mean_absolute_difference_in_changes_between_members_as_percent_of_their_mean_size": 5.0}}}]}